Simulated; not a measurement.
{"formula": "YNi2B2C", "space_group": "I4/mmm", "property": "relaxed structure and ground state", "method": {"name": "PBE+D3", "program": "dft", "in_general": "The crystal is relaxed with density functional theory in a plane-wave PAW code, using PBE+D3, with spin. That is PBE, a GGA functional, with the D3(BJ) correction for dispersion forces. DFT starts from a learned potential's guess (PET-MAD or PET-OMat) where that lies near the starting structure, and from the starting structure too where the guess goes far. A few collinear magnetic orders are tried wherever a moment survives, and the relaxation keeps the starting symmetry unless such an order lowers it. All this is at 0 K, for perfectly ordered crystals, without zero-point energy, spin–orbit coupling or a Hubbard U."}, "structure": {"cell": {"a": 3.511, "c": 10.328}, "sites": [["Y", "2a", 0, 0, 0], ["Ni", "4d", 0, 0.5, 0.25], ["B", "4e", 0, 0, 0.3559], ["C", "2b", 0, 0, 0.5]], "relaxed_in": "PBE+D3", "starting_structure": "a calculated one from the Materials Project", "before_relaxation": {"space_group": "I4/mmm", "cell": {"a": 3.549, "c": 10.373}, "sites": [["Y", "2a", 0, 0, 0], ["Ni", "4d", 0, 0.5, 0.25], ["B", "4e", 0, 0, 0.3561], ["C", "2b", 0, 0, 0.5]]}}, "values": {"volume_Å3_per_atom": 10.61, "density_g_per_cm3": 6.26, "formation_energy_eV_per_atom": -0.544, "band_gap_eV": 0.0, "magnetic_order": "none"}, "notes_on_the_results": {"notes": ["Relaxed YNi₂B₂C: space group I4/mmm, 6 atoms in the primitive cell, 10.61 Å³ per atom, 6.26 g/cm³", "Neighbours: Y has 4 C at 2.48 Å, 8 B at 2.89 Å, 8 Ni at 3.12 Å and 4 Y at 3.51 Å. Ni has 4 B at 2.07 Å, 4 Ni at 2.48 Å and 4 Y at 3.12 Å [NiB₄ tetrahedron, angles 106 to 116°]. B has 1 C at 1.49 Å and 4 Ni at 2.07 Å. C has 2 B at 1.49 Å (180° apart) and 4 Y at 2.48 Å.", "Formation energy: −0.544 eV per atom, from hcp Y (space group P6_3/mmc), ferromagnetic fcc Ni (space group Fm-3m), α-rhombohedral B (space group R-3m) and graphite (space group P6_3/mmc).", "Magnetism: no moments. No lower state came from starting with parallel or opposed spins.", "Band gap (PBE+D3): none, so it is a metal. The density of states at the Fermi level, averaged over about 0.1 eV, is 0.55 per eV per atom."]}, "run_times": {"this_calculation": ["PBE+D3 single point, 11 runs: from 2 s (6 atoms, 512 k-points, light settings) to 13 s (6 atoms, 512 k-points, spin-polarised, light settings) on 4 vCPUs, summing to 68 s.", "PBE+D3 relaxation (6 atoms, 576 k-points, 7 steps): 22 s on 4 vCPUs (Intel Xeon).", "PBE+D3 single point with band energies (6 atoms, 800 k-points, bands at 278 k-points): 6 s on 4 vCPUs (AMD EPYC).", "s-dftd3, D3 dispersion energies at several volumes (6 atoms): 1 s on 4 vCPUs (AMD EPYC).", "Together these used 6.5 vCPU-minutes."]}}